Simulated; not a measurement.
{"formula": "HfAg", "space_group": "P4/nmm", "property": "relaxed structure and formation energy", "method": {"name": "r²SCAN", "program": "dft", "known_error": "On alloys and other crystals with few anions or none in our tests, it missed measured formation enthalpies by 0.05 eV per atom and volumes by 1.5% on average."}, "notes": ["A learned potential took the relaxation's first steps, and DFT finished it. No distortion of lower symmetry was looked for, except any that an order of spins or orbitals brings, so the crystal may be unstable against one.", "The values with spin–orbit coupling rest on a further run, with no atom moved. All the others leave it out.", "The hull is built from a list of measured and predicted phases of these elements, in the same method. Most of those were relaxed by a learned potential and then loosely by DFT, which in a few left the potential's cell as it was.", "In our tests the cohesive energies of 22 transition metals missed by 0.4 eV per atom on average, and a compound carries its elements' errors in proportion.", "The states at the Fermi level are averaged over about 0.1 eV.", "The formation energy is relative to hcp Hf and fcc Ag.", "Our list of phases has no other structure of this formula, so none was compared."], "values": {"formation_energy_eV_per_atom": -0.11, "energy_above_hull_meV_per_atom": 0, "cohesive_energy_eV_per_atom": 4.73, "band_gap_eV": 0.0, "states_at_fermi_level_per_eV_per_atom": 0.53, "unenhanced_sommerfeld_coefficient_mJ_per_K2_per_mol_of_atoms": 1.26, "density_g_per_cm3": 12.31, "volume_Å3_per_atom": 19.31, "magnetic_order": "none", "formation_energy_with_spin_orbit_eV_per_atom": -0.111, "band_gap_with_spin_orbit_eV": 0.0, "states_at_fermi_level_with_spin_orbit_per_eV_per_atom": 0.54, "dimensions_of_bonding": 3, "is_polar": false, "nearest_neighbours_Å": {"Ag–Ag": 2.85, "Hf–Ag": 2.91}, "neighbours": {"Hf": "6 Ag (4 at 2.91, 1 at 3.12 and 1 at 3.47 Å) and 8 Hf (4 at 3.06 and 4 at 3.42 Å)", "Ag": "4 Ag at 2.85 Å and 6 Hf (4 at 2.91, 1 at 3.12 and 1 at 3.47 Å) [4 more Ag at 3.42 Å]"}, "lowest_mixture_of_other_formulas": [{"formula": "Hf2Ag", "space_group": "I4/mmm", "share_of_atoms": 0.75, "formation_energy_eV_per_atom": -0.105, "structure_is_from": "the Materials Project"}, {"formula": "Ag", "share_of_atoms": 0.25}], "energy_above_that_mixture_meV_per_atom": -31}, "structure": {"origin_choice": 2, "cell": {"a": 3.423, "c": 6.592}, "sites": [["Hf", "2c", 0.25, 0.25, 0.1415], ["Ag", "2c", 0.25, 0.25, 0.6145]], "relaxed_in": "r²SCAN", "before_relaxation": {"source": "a calculated one from the Materials Project", "space_group": "P4/nmm", "origin_choice": 2, "cell": {"a": 3.422, "c": 6.572}, "sites": [["Hf", "2c", 0.25, 0.25, 0.1415], ["Ag", "2c", 0.25, 0.25, 0.6159]]}}, "notes_on_the_results": {"notes": ["The relaxed crystal is itself among the listed phases, one from the Materials Project, and the Materials Project or the COD lists a sample in its space group.", "No lower state came from starting with parallel spins."]}, "run_times": {"relaxation_and_ground_state": ["r²SCAN single point, 4 runs (4 atoms): from 2 s (400 k-points, light settings) to 10 s (400 k-points, spin-polarised, light settings) on 4 vCPUs (AMD EPYC), summing to 22 s.", "r²SCAN relaxation (4 atoms, 486 k-points, 6 steps): 17 s on 4 vCPUs (AMD EPYC).", "r²SCAN relaxation (4 atoms, 2,700 k-points, 7 steps): 66 s on 16 vCPUs (AMD EPYC).", "r²SCAN single point with band energies (4 atoms, 512 k-points, bands at 270 k-points): 11 s on 4 vCPUs (AMD EPYC).", "r²SCAN single point with density of states (4 atoms, 1,728 k-points): 12 s on 4 vCPUs (AMD EPYC).", "r²SCAN+SOC single point with density of states (4 atoms, 1,728 k-points): 94 s on 16 vCPUs (AMD EPYC).", "Together these used 47 vCPU-minutes."]}}